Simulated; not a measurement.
{"formula": "Mg2SiO4", "space_group": "Fd-3m", "property": "self-trapping of a carrier as a small polaron", "of": {"carrier": "electron"}, "method": {"name": "r²SCAN supercell at one k-point, searched from several distortions in PBEsol, with the carrier's self-interaction avoided by taking its energy from an orbital of the distorted, neutral cell and its forces from a run with a twentieth of it, and corrected for the cell's size", "program": "VASP 6.6.1, with our DFT code for the permittivities, and pydefect 0.10.1 for the correction", "known_error": "In 34 cases in oxides and halides, of which only three were free holes, it agreed with measurement on whether a carrier traps itself."}, "notes": ["A starting distortion around a single atom was calculated for Si and Mg, and for no other element.", "The remaining notes are on the crystal's structure and ground state.", "A real form can lie above another if it is made at high pressure or temperature. DFT can also misrank two forms, as r²SCAN puts rutile above anatase, and hcp Co above bcc.", "The gap in r²SCAN is typically 20 to 30% too narrow, by our tests."], "structure": {"origin_choice": 2, "cell": {"a": 8.061}, "sites": [["Mg", "16c", 0, 0, 0], ["Si", "8b", 0.375, 0.375, 0.375], ["O", "32e", 0.2558, 0.2558, 0.2558]], "relaxed_in": "r²SCAN", "starting_structure": "a calculated one from the Materials Project"}, "values": {"trapping_energy_eV": 0.0}, "ground_state": {"method": "r²SCAN", "program": "our DFT code", "energy_above_hull_meV_per_atom": 55, "magnetic_order": "none"}, "notes_on_the_results": {"notes": ["The supercell has 84 atoms, and its images lie 9.9 Å apart. In that cell, at one mean-value k-point, away from Γ, VASP relaxed three starting distortions with PBEsol, and then with r²SCAN the lowest that stayed localised and the likeliest that didn't. In r²SCAN, at that k-point, the undistorted cell's lowest empty orbital is 54% on O, 25% on Mg and 21% on Si, counting only what lies within spheres about the atoms, which would miss much of it if it is s-like. The electron's level is the energy of the lowest empty orbital of the distorted, neutral cell.", "A localised electron is only metastable, and costs 0.52 eV more than a free one at the conduction-band bottom. So the trapping energy is given as 0. Its level lies 2.15 eV below that edge, and the distortion costs 2.67 eV.", "15% of its orbital is on one Si, with 14% on another Si and 60% in all on six O nearby. The first Si's 4 bonds to O, of 1.67 Å, lengthen by between 0.05 and 0.11 Å. The Si moves 0.22 Å relative to those neighbours.", "These energies already include pydefect's correction for the cell's small size, mostly for the ions' polarisation beyond it. It lowers the electron's energy by 0.47 eV and deepens its level by 0.93 eV, but those parts depend on the supercell, and only the totals belong to the crystal. The correction uses a high-frequency permittivity of 2.9, and a static permittivity of 7.5.", "The remaining notes are on the crystal's structure and ground state.", "The crystal lies 55 meV per atom above another structure of this formula, a measured one (COD 9014297) in space group Pnma."]}, "run_times": {"this_property": ["Our DFT code, r²SCAN single point (14 atoms, 4×4×4 k-mesh): 2 s on 4 vCPUs (AMD EPYC 9R45).", "Our DFT code, r²SCAN DFPT Γ-point phonons, permittivity and Born charges with their ground state (14 atoms, 4×4×4 k-mesh, further k-points of its own for the field's response): 22 s on 4 vCPUs (AMD EPYC 9R45).", "pydefect, finite-size charge corrections, 3 runs: 2 to 4 s each on 4 vCPUs (AMD EPYC), summing to 9 s."]}}